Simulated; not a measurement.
{"formula": "Mg2CoBr6", "space_group": "P-31m", "property": "electric field gradients and quadrupole couplings", "method": {"name": "r²SCAN+U+rVV10 (U = 2.3 eV on Co)", "program": "dft", "known_error": "In our tests on 74 crystals, none a known magnet or with a U, 83 quadrupole couplings lay typically 10% from the measured ones, but small ones can be far off, and in four salts with nearly degenerate d orbitals Fe's Mössbauer splittings were mostly 1.6 to 3 times too large."}, "notes": ["The gradients are for atoms at rest. Vzz is the tensor's principal value of largest size. A coupling is the size of eQVzz/h, for the isotope's tabulated quadrupole moment Q (Stone, IAEA, INDC(NDS)-0833, 2021).", "The gradients are those of the magnetic state, whose order, uneven filling of the orbitals or slight distortion can give a site a gradient or an asymmetry that the structure's symmetry forbids. Where it makes a site's atoms differ, the largest is given. An NQR line leaves out the hyperfine field of that order, which would split it.", "The remaining notes are on the crystal's structure and ground state.", "In our tests on five chlorides and bromides, the gap in r²SCAN with a U was up to 1.5 eV too narrow.", "r²SCAN+U+rVV10 can choose the wrong magnetic order, or give one to a crystal that really has none."], "caution": "The crystal's structure or ground state is in some doubt; see the notes after the results.", "structure": {"cell": {"a": 6.58, "c": 6.22}, "sites": [["Mg", "2c", "1/3", "2/3", 0], ["Co", "1a", 0, 0, 0], ["Br", "6k", 0.3276, 0, 0.238]], "relaxed_in": "r²SCAN+U+rVV10 (U = 2.3 eV on Co)", "starting_structure": "a calculated one from the Alexandria database"}, "values": {"sites": {"Mg": {"Vzz_1e21_V_per_m2": 0.143, "asymmetry": 0.0, "isotope": "25Mg", "quadrupole_coupling_size_MHz": 0.686, "highest_NQR_line_MHz": 0.206}, "Co": {"Vzz_1e21_V_per_m2": 8.21, "asymmetry": 0.0, "isotope": "59Co", "quadrupole_coupling_size_MHz": 83.4, "highest_NQR_line_MHz": 17.9}, "Br": {"Vzz_1e21_V_per_m2": 5.99, "asymmetry": 0.49, "Vzz_axis": "at 14° to its shortest bond (to Co)", "isotope": "79Br", "quadrupole_coupling_size_MHz": 44.7, "highest_NQR_line_MHz": 23.2}}}, "ground_state": {"method": "r²SCAN+U+rVV10", "program": "dft", "energy_above_hull_meV_per_atom": 3, "magnetic_order": "antiferromagnetic"}, "notes_on_the_results": {"notes": ["By Löwdin's projections, Br's p orbital along the axis of Vzz holds 1.84 electrons, and the two across it 1.90 each on average. These counts move charge from anions to cations, so they compare only between sites with like neighbours, and to about 0.03 electron. In our tests an imbalance of under 0.2 electron followed the gradient poorly.", "The remaining notes are on the crystal's structure and ground state.", "The electrons with a U may settle in several states, and this is the lowest that a search found in this cell."]}, "run_times": {"this_property": ["r²SCAN+U+rVV10 single point with electric field gradients (18 atoms, 96 k-points, spin-polarised): 20 s on 16 vCPUs (Intel Xeon).", "r²SCAN+U+rVV10 single point (18 atoms, 96 k-points, spin-polarised): 36 s on 16 vCPUs (Intel Xeon).", "Together these used 15 vCPU-minutes."]}}